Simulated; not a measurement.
{"formula": "Au3GeBi", "space_group": "Imma", "property": "Mössbauer parameters", "of": {"nucleus": "197Au"}, "method": {"name": "r²SCAN", "program": "dft", "known_error": "Those of linear gold(I) were 11 to 38% too small, and those of square-planar gold(III) up to 1.9 mm/s off, most of all where the measured one is near zero."}, "notes": ["Spin–orbit coupling is left out, which can move the gradients at and beside Au and Bi. In our tests it moved some heavy elements' by next to nothing, and Bi's in Bi₂Se₃ by over half."], "values": {"sites": {"Au1": {"isomer_shift_mm_per_s": null, "quadrupole_splitting_mm_per_s": -1.29, "Vzz_1e21_V_per_m2": -11.8, "asymmetry": 0.46, "Vzz_axis": "along c (towards a neighbouring Ge)"}, "Au2": {"isomer_shift_mm_per_s": null, "quadrupole_splitting_mm_per_s": -1.14, "Vzz_1e21_V_per_m2": -10.7, "asymmetry": 0.15, "Vzz_axis": "along a"}, "Au3": {"isomer_shift_mm_per_s": null, "quadrupole_splitting_mm_per_s": -1.23, "Vzz_1e21_V_per_m2": -10.8, "asymmetry": 0.69, "Vzz_axis": "along b"}}}, "structure": {"cell": {"a": 4.282, "b": 4.386, "c": 23.242}, "sites": [["Au", "4e", 0, 0.25, 0.0403], ["Au", "4e", 0, 0.25, 0.2925], ["Au", "4e", 0, 0.25, 0.7961], ["Ge", "4e", 0, 0.25, 0.1477], ["Bi", "4e", 0, 0.25, 0.5559]], "relaxed_in": "r²SCAN", "starting_structure": "a calculated one from the Alexandria database"}, "ground_state": {"method": "r²SCAN", "program": "dft", "energy_above_hull_meV_per_atom": 77, "magnetic_order": "none"}, "notes_on_the_results": {"notes": ["The parameters are for atoms at rest. Velocities are for the γ ray of 77.3 keV. The splitting has the sign of eQVzz, for the ground level's tabulated quadrupole moment Q of +547 mb (Stone, IAEA, INDC(NDS)-0833, 2021). A site's number counts its element's sites in the structure's order.", "At Au1 the isomer shift comes out as +2.25 mm/s.", "At Au2 the isomer shift comes out as +1.88 mm/s.", "At Au3 the isomer shift comes out as +1.57 mm/s.", "By Löwdin's projections in the DFT code, Au1's d orbitals hold 9.65 electrons, and dxy + dx²−y² − (dxz + dyz)/2 − dz² is +0.06, with z along the axis of Vzz; Au2's d orbitals hold 9.68 electrons, and dxy + dx²−y² − (dxz + dyz)/2 − dz² is +0.07, with z along the axis of Vzz; Au3's d orbitals hold 9.70 electrons, and dxy + dx²−y² − (dxz + dyz)/2 − dz² is +0.09, with z along the axis of Vzz. These counts move charge from anions to cations, so they compare only between sites with like neighbours, and to about 0.03 electron. A positive imbalance makes Vzz more positive, but uneven p orbitals, which aren't counted, often outweigh it.", "The isomer shift is against a source in Pt, from the density at the nucleus by a straight line that is fitted to the measured shifts of 12 sites. It misses those by nearly a fifth of their range, so the shift isn't given as a value."]}, "run_times": {"this_property": ["r²SCAN single point with electric field gradients (10 atoms, 1,920 k-points): 31 s on 16 vCPUs (Intel Xeon).", "r²SCAN single point with electric field gradients on a coarser k-mesh as a check (10 atoms, 880 k-points): 2.1 min on 4 vCPUs (Intel Xeon).", "r²SCAN single point (10 atoms, 480 k-points): 1.9 min on 4 vCPUs (Intel Xeon).", "Together these used 24 vCPU-minutes."]}}